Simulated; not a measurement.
{"material": "amorphous SiO₂/largely crystalline HfO₂ with an oxide layer of 50% Lu and 50% Nd", "family": "dipole layers between amorphous silica and largely crystalline hafnia", "design": {"dopant": "Lu", "codopant": "Nd", "share": 50}, "added_cations_1e14_per_cm2": {"Lu": 3.63, "Nd": 3.63}, "method": "Learned potentials made this structure. NEP89 quenched the two films, and PET-MAD relaxed them, and then, with every mass set to 25 u, melted the middle of the stack at 5000 K, held it at 3200 K for 4.5 ps, cooled it to 1400 K in 9 ps and then to 100 K, and relaxed it. r²SCAN in our DFT code at 500 eV (PAW, Γ point, dipole correction) then relaxed it for up to 12 steps, towards 0.12 eV/Å. Atoms tagged 0 stayed where the potentials put them, and those tagged 2 moved as one body. The undoped stacks' and crystalline oxides' values were calculated beforehand in our DFT code, with the same PAW files. A threshold shift is the vacuum step of a blank, which is the same stack with a layer of HfO₂, less this stack's. The learned potential is poor for open 4f shells, so it melted La in place of Nd, and only the DFT relaxation tells the two apart. There Nd is trivalent, with its 4f electrons held in the core, so their levels are left out of the gap.", "check_against_measurements": "This method missed its check: for six elements, differences between mean shifts were 0.32 V off, where 0.25 was allowed and predicting no change gives 0.44. That supports a large change's direction, and not its size. The other quantities are unchecked. No measured shift was compared for Lu. No measured shift was compared for Nd.", "limits": "There is no silicon channel, gate metal or fixed charge, and the layer was put at the interface by hand. The potentials have no explicit long-range electrostatics. PET-MAD's energies favour large dipoles more than r²SCAN's do, so it probably exaggerates differences between layers. The slab's free faces can set its gap. The melt's height is fixed by an assumed volume for each oxide, which the added thickness mostly repeats.", "note": "This is one small glass. Its step scatters from glass to glass by 0.6 to 1.2 V, depending on the layer, so only the mean of many is a prediction. A state's shares are as our DFT code divides it among the atoms, and another division would give other shares.", "caution": "Some of these results are doubtful; see the notes after them.", "zero_of_the_shifts": "The blank only adds HfO₂ to HfO₂, which should shift nothing, yet its vacuum step lies 0.26 ± 0.05 V from that of the stack with no layer, for an unknown cause. So the zero of these shifts is unsure by about that much, and those from the blank were mostly more negative than the measured ones.", "threshold_shift_of_all_cells_V": {"mean": -0.295, "standard_error": 0.064, "cells": 128, "mean_from_the_stack_with_no_layer": -0.03}, "r2SCAN": {"vacuum_step_hafnia_less_silica_eV": -1.44, "slab_gap_eV": 3.875, "highest_filled_state_shares": {"Si": 0.03, "O": 0.9, "Hf": 0.0, "Lu": 0.07, "Nd": 0.0}, "lowest_empty_state_shares": {"Si": 0.0, "O": 0.45, "Hf": 0.45, "Lu": 0.01, "Nd": 0.09}, "threshold_shift_V": 0.174, "largest_force_left_eV_per_angstrom": 0.104, "dopants": {"Lu": {"effective_coordination_number": 5.66, "oxygen_bond_angstrom": 2.237, "share_of_its_oxygens_on_Si": 0.67, "share_of_its_oxygens_on_Hf": 0.52}, "Nd": {"effective_coordination_number": 4.85, "oxygen_bond_angstrom": 2.361, "share_of_its_oxygens_on_Si": 0.44, "share_of_its_oxygens_on_Hf": 0.61}}, "Si_O_Si_bridges": 40, "oxygens_on_one_Si": 16, "O_O_bonds": 0}, "structure_from_the_learned_potentials": {"cell_angstrom": [10.5, 10.5, 29.0], "elements": "Si O Si O O O O O O Si O O Si O O O Si O O O Si O O O Si O O O O O Si O Si Si Si Si Si Si O O O O O Si Si O O O Si O O Si O Si Si O O Si O Si O O O O Si O O O O O Si O O O O Hf O O O O Hf O O Hf O Hf Hf O O O O O Hf O Hf O Hf O Hf Hf Hf O Hf O Hf O Hf O Hf O O Hf O O Hf O Hf O O O O O O Hf Hf Hf Hf O O O O Hf O O O O O O O O O Hf O O Lu Nd Lu O Lu O O O O O O O O O Lu Nd Nd O Nd O", "tags": "11010110011110111000000011111010111100011100100100101001100110111001000112222112122212121111211211121212221122211211221112111221122222221111221211111111111111111111", "positions_angstrom": [[7.789, 5.372, 13.112], [7.286, 4.553, 11.804], [9.562, 9.841, 6.417], [0.553, 5.664, 10.782], [8.583, 8.67, 5.809], [5.384, 6.444, 10.986], [2.194, 1.422, 11.867], [3.155, 3.699, 7.972], [9.185, 4.072, 5.712], [4.016, 5.64, 11.26], [1.636, 0.077, 9.623], [10.291, 1.149, 11.083], [8.048, 8.354, 9.545], [2.905, 9.26, 7.704], [3.413, 8.928, 10.428], [6.116, 2.432, 12.663], [2.34, 9.143, 9.256], [1.441, 1.63, 7.407], [7.373, 2.01, 5.891], [2.531, 6.176, 7.422], [7.741, 3.559, 6.343], [5.068, 5.57, 7.701], [2.299, 7.861, 5.481], [6.284, 1.317, 8.163], [1.289, 1.343, 10.524], [1.412, 2.734, 9.711], [9.208, 7.29, 9.866], [4.552, 4.256, 11.914], [8.787, 9.797, 9.792], [8.574, 0.166, 7.434], [8.679, 10.361, 13.836], [7.752, 3.458, 7.998], [0.279, 8.331, 14.949], [6.998, 2.476, 9.059], [6.001, 3.598, 11.571], [8.848, 0.568, 10.764], [7.122, 0.737, 6.906], [2.515, 6.272, 5.804], [0.587, 4.054, 7.427], [10.039, 9.518, 14.057], [3.276, 10.335, 13.577], [3.359, 5.485, 9.814], [2.121, 0.061, 5.503], [1.067, 1.28, 5.838], [6.164, 7.537, 11.851], [4.037, 5.784, 5.327], [10.129, 0.573, 5.504], [1.216, 7.958, 9.284], [3.575, 5.255, 8.256], [0.416, 9.106, 6.928], [5.914, 3.211, 9.993], [7.108, 8.424, 6.508], [7.275, 6.906, 12.862], [5.492, 5.781, 6.141], [1.964, 9.177, 6.378], [0.655, 7.948, 11.812], [5.096, 8.404, 12.701], [1.657, 3.068, 8.144], [7.347, 8.009, 8.067], [2.513, 1.282, 13.445], [6.911, 8.45, 10.725], [6.373, 9.893, 6.348], [1.629, 7.811, 14.253], [3.019, 6.318, 12.31], [0.285, 7.189, 10.381], [0.985, 2.749, 5.129], [1.237, 5.369, 5.256], [7.972, 1.768, 10.147], [6.233, 7.219, 5.875], [6.572, 4.59, 5.815], [0.334, 4.105, 5.826], [2.548, 9.13, 18.149], [0.405, 9.656, 19.491], [2.283, 8.177, 22.05], [0.52, 3.244, 23.865], [4.032, 7.064, 22.337], [5.778, 5.657, 21.851], [0.32, 1.626, 20.33], [8.794, 1.21, 14.75], [7.536, 0.437, 23.802], [5.851, 0.072, 19.813], [4.028, 3.248, 23.864], [0.527, 0.435, 23.808], [4.026, 1.813, 22.339], [1.737, 6.436, 17.888], [0.532, 7.061, 22.344], [9.333, 5.891, 19.665], [7.524, 3.247, 23.861], [8.562, 4.507, 18.372], [9.405, 1.723, 18.219], [7.509, 6.574, 20.226], [0.618, 2.927, 16.702], [9.275, 4.396, 23.438], [7.344, 9.656, 14.421], [2.363, 3.146, 15.51], [2.271, 0.4, 21.853], [9.216, 0.266, 19.728], [4.293, 9.439, 19.959], [7.422, 2.87, 18.428], [2.274, 4.396, 23.438], [2.526, 10.359, 19.789], [5.776, 2.928, 22.043], [0.757, 8.118, 18.157], [4.025, 5.688, 23.805], [0.522, 1.81, 22.336], [4.038, 8.496, 23.865], [6.95, 0.532, 16.195], [8.602, 10.08, 16.951], [5.777, 4.398, 23.432], [7.532, 8.496, 23.863], [5.783, 8.18, 22.042], [2.168, 5.636, 19.64], [0.373, 4.485, 19.791], [9.275, 5.656, 21.858], [5.766, 5.816, 19.496], [5.564, 1.073, 14.866], [9.285, 9.649, 23.434], [9.286, 8.178, 22.05], [1.34, 1.411, 14.572], [5.888, 1.242, 18.071], [7.549, 1.709, 20.163], [0.537, 8.493, 23.871], [3.976, 6.471, 20.106], [4.025, 2.463, 18.177], [0.727, 2.798, 18.793], [7.528, 1.812, 22.332], [5.785, 9.646, 23.434], [7.586, 9.608, 19.619], [0.6, 7.003, 20.175], [5.78, 0.404, 21.851], [7.523, 5.689, 23.81], [7.532, 7.063, 22.338], [4.029, 0.437, 23.807], [2.273, 2.924, 22.053], [9.281, 0.403, 21.847], [2.268, 5.652, 21.855], [7.209, 2.653, 16.436], [6.03, 6.622, 17.796], [4.141, 1.528, 20.11], [9.397, 7.22, 18.151], [0.526, 5.685, 23.815], [2.284, 9.646, 23.439], [5.785, 9.443, 16.692], [9.274, 2.931, 22.045], [0.907, 5.929, 12.836], [7.539, 7.868, 16.757], [10.297, 0.806, 16.219], [8.27, 0.162, 12.264], [5.644, 3.213, 14.832], [9.382, 5.263, 13.337], [0.708, 9.204, 16.306], [3.455, 2.551, 13.884], [3.341, 1.398, 16.542], [9.766, 7.147, 15.378], [4.124, 3.746, 16.329], [5.695, 3.853, 18.92], [2.163, 1.386, 18.579], [2.664, 3.855, 18.8], [2.77, 8.474, 12.378], [9.65, 4.743, 15.635], [3.581, 9.721, 16.163], [7.176, 4.791, 14.514], [5.679, 0.164, 12.798], [1.252, 4.599, 14.661]]}, "structure_after_r2SCAN": {"cell_angstrom": [10.5, 10.5, 29.0], "elements": "Si O Si O O O O O O Si O O Si O O O Si O O O Si O O O Si O O O O O Si O Si Si Si Si Si Si O O O O O Si Si O O O Si O O Si O Si Si O O Si O Si O O O O Si O O O O O Si O O O O Hf O O O O Hf O O Hf O Hf Hf O O O O O Hf O Hf O Hf O Hf Hf Hf O Hf O Hf O Hf O Hf O O Hf O O Hf O Hf O O O O O O Hf Hf Hf Hf O O O O Hf O O O O O O O O O Hf O O Lu Nd Lu O Lu O O O O O O O O O Lu Nd Nd O Nd O", "tags": "11010110011110111000000011111010111100011100100100101001100110111001000112222112122212121111211211121212221122211211221112111221122222221111221211111111111111111111", "positions_angstrom": [[7.747, 5.429, 12.994], [7.265, 4.567, 11.711], [9.562, 9.841, 6.417], [0.532, 5.654, 10.683], [8.583, 8.67, 5.809], [5.344, 6.512, 10.915], [2.159, 1.269, 11.833], [3.155, 3.699, 7.972], [9.185, 4.072, 5.712], [4.008, 5.683, 11.242], [1.494, 0.03, 9.57], [10.236, 1.175, 11.106], [8.03, 8.391, 9.533], [2.905, 9.26, 7.704], [3.312, 8.923, 10.414], [6.065, 2.431, 12.588], [2.266, 9.125, 9.223], [1.441, 1.63, 7.407], [7.373, 2.01, 5.891], [2.531, 6.176, 7.422], [7.741, 3.559, 6.343], [5.068, 5.57, 7.701], [2.299, 7.861, 5.481], [6.284, 1.317, 8.163], [1.226, 1.295, 10.498], [1.415, 2.695, 9.709], [9.171, 7.315, 9.859], [4.571, 4.325, 11.932], [8.762, 9.835, 9.791], [8.574, 0.166, 7.434], [8.606, 10.368, 13.803], [7.752, 3.458, 7.998], [0.133, 8.306, 14.882], [6.97, 2.495, 9.047], [5.975, 3.612, 11.513], [8.79, 0.6, 10.767], [7.122, 0.737, 6.906], [2.515, 6.272, 5.804], [0.587, 4.054, 7.427], [9.906, 9.434, 13.915], [3.27, 10.346, 13.645], [3.338, 5.466, 9.813], [2.121, 0.061, 5.503], [1.067, 1.28, 5.838], [6.11, 7.613, 11.778], [4.037, 5.784, 5.327], [10.129, 0.573, 5.504], [1.179, 7.913, 9.173], [3.575, 5.255, 8.256], [0.416, 9.106, 6.928], [5.85, 3.237, 9.938], [7.108, 8.424, 6.508], [7.222, 6.955, 12.769], [5.492, 5.781, 6.141], [1.964, 9.177, 6.378], [0.668, 7.952, 11.702], [5.05, 8.469, 12.644], [1.657, 3.068, 8.144], [7.347, 8.009, 8.067], [2.469, 1.268, 13.418], [6.859, 8.529, 10.671], [6.373, 9.893, 6.348], [1.456, 7.741, 14.174], [3.021, 6.362, 12.299], [0.261, 7.182, 10.297], [0.985, 2.749, 5.129], [1.237, 5.369, 5.256], [7.926, 1.808, 10.155], [6.233, 7.219, 5.875], [6.572, 4.59, 5.815], [0.334, 4.105, 5.826], [2.424, 9.415, 18.018], [0.325, 9.863, 19.426], [2.199, 8.372, 21.944], [0.436, 3.439, 23.76], [3.948, 7.258, 22.231], [5.693, 5.852, 21.746], [0.227, 1.841, 20.223], [8.786, 1.22, 14.697], [7.452, 0.632, 23.696], [5.756, 0.269, 19.708], [3.944, 3.443, 23.758], [0.442, 0.63, 23.702], [3.941, 2.007, 22.233], [1.731, 6.677, 17.817], [0.448, 7.256, 22.238], [9.256, 6.088, 19.551], [7.439, 3.441, 23.756], [8.548, 4.696, 18.212], [9.316, 1.903, 18.114], [7.432, 6.735, 20.126], [0.519, 3.056, 16.58], [9.19, 4.591, 23.333], [7.271, 9.701, 14.447], [2.275, 3.238, 15.4], [2.186, 0.595, 21.748], [9.116, 0.458, 19.633], [4.179, 9.665, 19.84], [7.367, 3.08, 18.314], [2.19, 4.59, 23.333], [2.416, 10.608, 19.682], [5.691, 3.123, 21.938], [0.694, 8.314, 18.102], [3.94, 5.882, 23.699], [0.438, 2.005, 22.231], [3.954, 8.691, 23.76], [6.911, 0.686, 16.205], [8.56, 10.214, 16.957], [5.693, 4.592, 23.327], [7.447, 8.691, 23.757], [5.698, 8.375, 21.936], [2.103, 5.821, 19.542], [0.305, 4.694, 19.689], [9.191, 5.851, 21.752], [5.689, 6.018, 19.38], [5.517, 1.164, 14.869], [9.201, 9.844, 23.329], [9.201, 8.373, 21.944], [1.287, 1.417, 14.532], [5.842, 1.465, 17.978], [7.48, 1.926, 20.061], [0.452, 8.688, 23.765], [3.902, 6.673, 20.001], [3.956, 2.685, 18.083], [0.619, 3.01, 18.681], [7.443, 2.007, 22.227], [5.7, 9.84, 23.328], [7.487, 9.808, 19.592], [0.528, 7.198, 20.073], [5.695, 0.598, 21.746], [7.439, 5.884, 23.705], [7.447, 7.258, 22.232], [3.944, 0.632, 23.701], [2.189, 3.119, 21.948], [9.196, 0.598, 21.741], [2.184, 5.847, 21.75], [7.195, 2.823, 16.325], [6.022, 6.775, 17.68], [4.054, 1.743, 20.003], [9.312, 7.465, 18.103], [0.442, 5.88, 23.71], [2.199, 9.841, 23.333], [5.756, 9.611, 16.757], [9.19, 3.126, 21.939], [0.883, 5.926, 12.738], [7.547, 8.055, 16.683], [10.268, 0.895, 16.194], [8.15, 0.198, 12.249], [5.566, 3.3, 14.725], [9.337, 5.34, 13.223], [0.579, 9.239, 16.184], [3.371, 2.582, 13.79], [3.314, 1.544, 16.493], [9.584, 7.162, 15.376], [4.03, 3.9, 16.179], [5.639, 4.06, 18.806], [2.059, 1.63, 18.477], [2.58, 4.074, 18.658], [2.721, 8.508, 12.375], [9.493, 4.745, 15.476], [3.606, 9.896, 16.132], [7.154, 4.83, 14.396], [5.658, 0.186, 12.877], [1.138, 4.624, 14.532]]}, "notes_on_the_results": {"known_limit": "Where our DFT code holds a lanthanide's 4f shell in the core, it uses pslibrary's PAW files with an added f projector. That projector was set by agreement with VASP, so a repeat in VASP isn't wholly independent. "}, "run_times": ["melt and quench of 2 cells with the learned potential PET-MAD, 64 runs (164 atoms): 2,451 to 6,297 s each on 4 vCPUs (AMD EPYC, Intel Xeon).", "r²SCAN relaxation in our DFT code, 128 runs (164 atoms): 128 to 1,250 s each on 16 vCPUs (AMD EPYC, Intel Xeon).", "HSE06 single point in our DFT code, 4 runs (164 atoms): 422 to 1,020 s each on 16 vCPUs (AMD EPYC, Intel Xeon)."]}